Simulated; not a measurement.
{"series": "Core levels of the products of the adsorption of the hydrides of Si, P, S and Cl on bare W(110)", "what_changes": "the element", "about": "These values are gathered from the members' own records, and the series may have further members that aren't given here. A pair of members is compared in the methods that have both. The methods disagree on it if two put it in opposite orders, each by more than any stated margin, and it's otherwise too close to tell if one is within that margin. Signs are counted likewise. A percentage is null where the mean size is within the margin. Agreement between methods doesn't show that they're right.", "quantities": [{"quantity": "shift of the named atom's line from the free molecule's, in eV", "methods_and_checks": ["Plane-wave PAW DFT in VASP 6.6.1, as the difference of total energies with and without a core hole, corrected on a surface for the hole's periodic images. Each functional takes the same structure, which r²SCAN+rVV10 in our DFT code relaxed, mostly from a learned potential's proposal. Each element's binding energies are tied to one measured line, so the functionals' agreement on their size shows little, and it's their changes between members that test them. The runs have a frozen core, and on our test molecules r²SCAN's 2p shifts of Al, Si, P and S were on average 6 to 7% larger than all-electron PySCF's, by up to 0.6 eV, and some metals' were off by as large a share or more. A small shift whose initial- and final-state parts nearly cancel can be off by a larger one. A member with unlike atoms of an element gives the sort that its note names. Unless the quantity names an element, that atom can be of another element from one member to the next, as the one that binds comes first. Outside metals each face has its own zero, its vacuum level, so a change of binding energy between faces includes that of their potentials, and spectra wouldn't show it as it stands. Members can differ in their site and coverage, and their own records have the known errors."], "members": [{"member": "SiH4", "note": "2p3/2 of Si in SiH3, bonded to 3 H, and to 3 W of the surface; counted from free SiH4's Si bonded to 4 H; its sort is unchecked against measurements", "r²SCAN": -2.46, "RPBE": -2.64, "PBEsol": -2.35}, {"member": "PH3", "note": "2p3/2 of P in HP, bonded to H, and to 4 W of the surface; counted from free PH3's P bonded to 3 H; its sort is unchecked against measurements", "r²SCAN": -2.92, "RPBE": -3.09, "PBEsol": -2.78}, {"member": "H2S", "note": "2p3/2 of S, bonded to 4 W of the surface; counted from free H2S's S bonded to 2 H; its sort is unchecked against measurements", "r²SCAN": -3.43, "RPBE": -3.58, "PBEsol": -3.26}, {"member": "HCl", "note": "2p3/2 of Cl, bonded to 3 W of the surface; counted from free HCl's Cl bonded to H; its sort is unchecked against measurements", "r²SCAN": -2.89, "RPBE": -3.07, "PBEsol": -2.81}], "agreement": {"margin": 0.1, "all methods": {"on_each_member's_sign": {"agree": 4, "disagree": 0}, "on_each_pair's_order": {"agree": 5, "disagree": 0, "too_close_to_tell": 1}}, "RPBE against r²SCAN": {"on_each_member's_sign": {"agree": 4, "disagree": 0}, "on_each_pair's_order": {"agree": 5, "disagree": 0, "too_close_to_tell": 1}, "mean_difference": -0.17, "mean_absolute_difference_as_percent_of_the_mean_size": 5.8, "mean_absolute_difference_in_changes_between_members_as_percent_of_their_mean_size": 3.4}, "PBEsol against r²SCAN": {"on_each_member's_sign": {"agree": 4, "disagree": 0}, "on_each_pair's_order": {"agree": 5, "disagree": 0, "too_close_to_tell": 1}, "mean_difference": 0.125, "mean_absolute_difference_as_percent_of_the_mean_size": 4.3, "mean_absolute_difference_in_changes_between_members_as_percent_of_their_mean_size": 10.2}}}, {"quantity": "shift from the substrate's own line, of a surface atom that the species has changed, in eV", "methods_and_checks": ["Plane-wave PAW DFT in VASP 6.6.1, as the difference of total energies with and without a core hole, corrected on a surface for the hole's periodic images. Each functional takes the same structure, which r²SCAN+rVV10 in our DFT code relaxed, mostly from a learned potential's proposal. Each element's binding energies are tied to one measured line, so the functionals' agreement on their size shows little, and it's their changes between members that test them. The runs have a frozen core, and on our test molecules r²SCAN's 2p shifts of Al, Si, P and S were on average 6 to 7% larger than all-electron PySCF's, by up to 0.6 eV, and some metals' were off by as large a share or more. A small shift whose initial- and final-state parts nearly cancel can be off by a larger one. A member with unlike atoms of an element gives the sort that its note names. Unless the quantity names an element, that atom can be of another element from one member to the next, as the one that binds comes first. Outside metals each face has its own zero, its vacuum level, so a change of binding energy between faces includes that of their potentials, and spectra wouldn't show it as it stands. Members can differ in their site and coverage, and their own records have the known errors."], "members": [{"member": "SiH4", "note": "4f7/2 of surface W bonded to H and 10 W, and to Si of the species; its sort is unchecked against measurements", "r²SCAN": -0.28, "RPBE": -0.26, "PBEsol": -0.27}, {"member": "PH3", "note": "4f7/2 of surface W bonded to 10 W, and to P of the species; its sort is unchecked against measurements", "r²SCAN": -0.25, "RPBE": -0.25, "PBEsol": -0.24}, {"member": "H2S", "note": "4f7/2 of surface W bonded to 10 W, and to S of the species; its sort is unchecked against measurements", "r²SCAN": -0.1, "RPBE": -0.12, "PBEsol": -0.12}, {"member": "HCl", "note": "4f7/2 of surface W bonded to 10 W, and to Cl of the species; its sort is unchecked against measurements", "r²SCAN": -0.16, "RPBE": -0.15, "PBEsol": -0.14}], "agreement": {"margin": 0.1, "all methods": {"on_each_member's_sign": {"agree": 3, "disagree": 0, "too_close_to_tell": 1}, "on_each_pair's_order": {"agree": 3, "disagree": 0, "too_close_to_tell": 3}}, "RPBE against r²SCAN": {"on_each_member's_sign": {"agree": 3, "disagree": 0, "too_close_to_tell": 1}, "on_each_pair's_order": {"agree": 3, "disagree": 0, "too_close_to_tell": 3}, "mean_difference": 0.0025, "mean_absolute_difference_as_percent_of_the_mean_size": 6.3, "mean_absolute_difference_in_changes_between_members_as_percent_of_their_mean_size": 20.6}, "PBEsol against r²SCAN": {"on_each_member's_sign": {"agree": 3, "disagree": 0, "too_close_to_tell": 1}, "on_each_pair's_order": {"agree": 3, "disagree": 0, "too_close_to_tell": 3}, "mean_difference": 0.005, "mean_absolute_difference_as_percent_of_the_mean_size": 7.6, "mean_absolute_difference_in_changes_between_members_as_percent_of_their_mean_size": 19.0}}}]}